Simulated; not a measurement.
{"formula": "WO3", "space_group": "P2_1/c", "property": "point defect", "of": {"defect": "Gd on W's site"}, "method": {"name": "r²SCAN supercell at one k-point, searched from several starting structures in PBEsol, relaxed in VASP, given its energies by single points in our DFT code, corrected for its size, and set against HSE06's band edges, with VASP's changes of energy in a larger supercell of 160 atoms, with the 4f electrons of Gd held in the core, as many as Gd³⁺ has, but only in VASP", "program": "VASP 6.6.1 for the supercells' structures, with our DFT code for their energies, our DFT code for the band edges and the permittivity, and pydefect 0.10.1 for the correction", "known_error": "This sort of defect wasn't checked systematically, but donors' levels deeper than 0.1 eV were 0.4 eV from measured ones on average, and anion vacancies' 0.6 eV; any level at which the 4f shell of Gd gains or loses an electron is missing, and so is any charge that needs one, and localised holes were up to 0.8 eV too deep; formation energies were 0.5 eV off for Schottky and Frenkel pairs, nearly all in halides, and a like calculation of neutral oxygen vacancies was 0.8 eV off; those tests had no larger supercell. All those tests but the oxygen vacancies' had VASP's energies for the supercells, and not our DFT code's. The cells weren't relaxed again in our DFT code, which would usually change the energies only slightly."}, "notes": ["Charges from −1 to −3 were calculated, in a supercell of 64 atoms whose images lie 10.4 Å apart. There, at one mean-value k-point, away from Γ, VASP relaxed 27 defect structures with PBEsol, and then, with r²SCAN, the best at each charge that the defect held. A relaxation stops, often at its first step in the second functional, once it is predicted to gain under 4 meV more in the first or 8 meV in the second, and that gain is counted. One that runs out of steps may have up to 50 meV left. The size correction (after Kumagai and Oba) uses a static permittivity of 10 to 60 by axis.", "O₂ is taken as no richer than at 1000 K and 1 bar, and all else is at 0 K.", "This Gd has no valence electron left to give once the defect's charge is −3, so at −1 the further holes are on the host's atoms, some of which may have formed a new bond. Only the nearest neighbours are listed, so longer bonds may be left out. In such a compound of W, HSE06's gap may be too wide as well as too narrow, and the levels' depths err with it. The edges' error also passes into the formation energies of charged states, and of those with a shallow or localised carrier.", "The remaining notes are on the crystal's structure and ground state.", "The gap in r²SCAN is typically 20 to 30% too narrow, by our tests."], "caution": "Some of these results are doubtful; see the notes after them.", "structure": {"cell": {"a": 5.285, "b": 5.193, "c": 7.742, "beta": 91.37}, "sites": [["W", "4e", 0.2458, 0.2351, 0.2139], ["O", "4e", 0.0395, 0.5372, 0.2827], ["O", "4e", 0.2482, 0.1849, 0.4941], ["O", "4e", 0.4687, 0.5315, 0.7173]], "relaxed_in": "r²SCAN", "starting_structure": "a calculated one from the Materials Project"}, "values": {"host_band_gap_eV": 3.09, "stable_charges": null, "transition_levels": [{"charges": "-2/-3", "above_valence_band_eV": null, "below_conduction_band_eV": null}], "formation_energy_with_fermi_level_at_valence_band_top_eV": {"-2": null, "-3": 10.03}, "formation_energy_with_fermi_level_in_mid_gap_eV": null, "growth_for_these_energies": {"favours_the_defect": "most", "chemical_potentials_from_elements_at_0_K_eV": {"Gd": -8.58, "W": -5.95}, "in_equilibrium_with": ["O₂ gas at 1000 K and 1 bar", "solid Gd₂W₃O₁₂ from the Materials Project"]}, "unpaired_electrons_outside_4f_shells": {"-2": 1, "-3": 0}}, "ground_state": {"method": "r²SCAN", "program": "our DFT code", "energy_above_hull_meV_per_atom": 0, "magnetic_order": "none"}, "notes_on_the_results": {"notes": ["Aligned by the mean electrostatic potential, HSE06's valence-band top lies 0.68 eV below r²SCAN's, and its conduction-band bottom 0.28 eV above r²SCAN's, whose gap is 2.12 eV with the supercell's settings. These values leave out spin–orbit coupling, which narrows the ground state's gap by 0.02 eV. Unless it is said below, a deep level stays put while those edges move, so its depth changes by that edge's shift.", "The formation energies and levels are from single points in our DFT code with r²SCAN, at the same k-point, on the structures that VASP relaxed: the perfect cell's and the defect's at charges of −1, −2 and −3. The elements' energies are our DFT code's too, as the chemical potentials are. The structures, the spins, the orbitals that decide which states count, the trapped hole's binding, the band masses, the changes in the larger supercell and the relaxation that follows a capture are VASP's. So are r²SCAN's own gap and band edges above. In our DFT code, Gd's seven 4f electrons are in the valence, with their spins parallel to any others.", "With r²SCAN, VASP also relaxed the states that are stable or nearly so in a larger supercell, of 160 atoms whose images lie 13.9 Å apart, and corrected them likewise. That changed their energies by −0.11 eV at −1, −0.08 eV at −2, +0.01 eV at −2 with the hole trapped and +0.02 eV at −3. The results include those changes, while the structures, the relaxation that follows a capture and any other state's energy are the first cell's. Counting from the valence-band top, the first cell alone gave (0/−1) not settled; (−1/−3) at 1.52 eV. Not all of that is settled.", "It isn't known whether the defect can turn positive.", "At a charge of −3, it has 6 O at 2.15 to 2.38 Å, where W had 6 O at 1.75 to 2.18 Å. At a charge of −1, it has 6 O at 2.14 to 2.38 Å, where W had 6 O at 1.75 to 2.18 Å, and one O atom has moved 0.9 Å away from the defect's site.", "The following capture's numbers are only for information, and aren't settled, since the energy of one of its two charges isn't. At a charge of −2 the defect can capture an electron from the conduction-band bottom, which frees 1.94 eV. The atoms then move, by 3.5 amu^½ Å in mass-weighted distance, and give 1.31 eV to phonons, so the emission peaks at 0.62 eV. Of that relaxation, 0.42 eV is the correction for the cell's size, mostly for the ions' polarisation beyond it. The motion and its forces are only those within the cell. By the forces that set off that motion, the phonons' mean energy is 54 meV, and so the Huang–Rhys factor is 24. That makes the band 0.63 eV wide at half its height in the cold, and 0.71 eV at 300 K. The two states' parabolas cross 0.07 eV up, which is the classical barrier to capture without light. Any error in HSE06's gap passes into these energies. This capture is at the level (−2/−3), 1.15 eV above the valence-band top and 1.94 eV below the conduction-band bottom. That isn't among the levels above, since the state at a charge of −2 misses being stable by 0.43 eV where it comes nearest. In that state the hole traps itself. 65% of its orbital is on one O, with 17% on another O nearby. The first O's bond to W, of 1.83 Å, lengthens by 0.18 Å, and its bond to Gd, of 2.15 Å, lengthens by 0.04 Å. The angle between those two bonds closes from 150° to 141°.", "In VASP the 4f electrons of Gd are held in the core, so any band edge, level or trapping that they would bring is left out.", "These further numbers aren't settled. With a calculated band mass of 4.1 free-electron masses, a hydrogen-like model would bind the hole at a charge of 0 by roughly 0.07 eV.", "The charge −2 misses being stable by 0.43 eV. But its hole is taken to move with the valence-band top from r²SCAN to HSE06, which adds 0.68 eV, while those at −1 aren't, in much the same structure. So it may be stable, and its energy and levels aren't settled. Whether a charge more positive than −2 is stable isn't known, since that turns on an energy that this method can't give.", "These numbers aren't settled, and are only for information. The charges that came out stable are 0, −1 and −3. With the Fermi level at the valence-band top, the formation energy came out at 6.80 eV or less at a charge of 0, 6.87 eV at −1 and 8.88 eV at −2. A bound isn't a run's energy, but that of the next charge with a weakly bound carrier added. A localised carrier's energy is from an orbital of the distorted cell without it, and moves with its band edge from r²SCAN to HSE06. Counted from the valence-band top, the runs put the level (−1/−3) at 1.58 eV. In mid-gap the formation energy came out at 5.32 eV."]}, "run_times": {"this_property": ["Our DFT code, r²SCAN single point, 5 runs: from 5 s (16 atoms, 48 k-points) to 33 s (64 atoms, 1 k-point, spin-polarised, charged cell) on 4 vCPUs, summing to 1.9 min.", "Our DFT code, HSE06 single point with band energies (16 atoms, 48 k-points, bands at 4 k-points): 72 s on 16 vCPUs (Intel Xeon).", "Our DFT code, r²SCAN single point with band energies (16 atoms, 96 k-points, bands at 4 k-points): 7 s on 4 vCPUs (AMD EPYC).", "Our DFT code, r²SCAN DFPT Γ-point phonons, permittivity and Born charges with their ground state (16 atoms, 72 k-points, further k-points of its own for the field's response): 84 s on 16 vCPUs (Intel Xeon).", "pydefect, finite-size charge corrections, 43 runs: 1 to 5 s each on 4 vCPUs, summing to 96 s.", "Its runs, timed or not, include those on the perfect crystal, and any on an element, but not those behind its hull of competing phases."]}}